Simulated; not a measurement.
{"formula": "UFe4P12", "space_group": "Im-3", "property": "a calculation that gave no result", "of": {"calculation": "a core-hole calculation", "settings": {"element": "P", "functional": "hse06"}}, "method": {"name": "a core-hole calculation in HSE06, for the crystal as relaxed in r²SCAN", "program": "dft"}, "notes": ["The remaining notes are on the crystal's structure and ground state.", "A partly filled 5f shell has several states in r²SCAN, and a calculation can end in one that is up to 0.1 eV per atom above the lowest, with another gap and another ranking of the magnetic orders.", "The ground state's moments on uranium are the spins alone, without the orbital moments that spin–orbit coupling brings. The real moments on uranium, and their order, may be quite different, or they may vanish.", "r²SCAN can choose the wrong magnetic order, or give one to a crystal that really has none."], "caution": "The crystal's structure or ground state is in some doubt; see the notes after the results.", "structure": {"cell": {"a": 7.746}, "sites": [["U", "2a", 0, 0, 0], ["Fe", "8c", 0.25, 0.25, 0.25], ["P", "24g", 0, 0.1511, 0.35]], "relaxed_in": "r²SCAN", "starting_structure": "a calculated one from the Materials Project"}, "ground_state": {"method": "r²SCAN", "program": "dft", "energy_above_hull_meV_per_atom": 0, "magnetic_order": "ferromagnetic", "kind_of_order_is_decided_in_this_method": false}, "notes_on_the_results": {"notes": ["The electrons did not reach self-consistency.", "The remaining notes are on the crystal's structure and ground state.", "In r²SCAN, a gap as narrow as this crystal's is often half the real one, or less."]}, "run_times": {"this_calculation": ["HSE06 single point (34 atoms, 18 k-points, spin-polarised): 25 min on 16 vCPUs (AMD EPYC).", "PBEsol+U DFPT permittivity and Born charges with their ground state (34 atoms, 96 k-points, 768-point k-mesh for the field's response in a reduced basis, spin-polarised): 42 min on 32 vCPUs (Intel Xeon).", "pydefect, image-charge correction: 2 s on 4 vCPUs (Intel Xeon).", "HSE06 ΔSCF core-level binding energy from a ground state and a core-hole run, with its SCF unconverged (102 atoms, 6 k-points, spin-polarised): 12 min on 32 vCPUs (AMD EPYC).", "Together these used 36 vCPU-hours."]}}